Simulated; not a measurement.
{"step": "MoOBr4* → MoOBr3* + Br*", "face": "Mo₅Si₃(110)", "about": "Part of a network of reactions for the thermal atomic layer deposition of Mo5Si3 on itself. The slab was cut from the crystal at rev-vdW-DF2's lattice (a = 9.661, c = 4.905 Å), and is 6.8 Å thick, with its lowest 39% of atoms held and Si outermost. In rev-vdW-DF2 it had the lowest surface energy of 18 endings of 3 low-index faces that aren't polar, each in its smallest cell, at chemical potentials midway between those of the film's equilibria with its two neighbouring solids. In rev-vdW-DF2's tests of this slab with Cl, CO and an adatom, a finer k-mesh than the energies' moved an energy of adsorption by up to 0.01 eV (0.7%), a wider cell (where the site was the same) by 0.010 eV (0.5%), and more held layers by 0.11 eV (5.8%), where the percentages are of those energies' mean size.", "method": "Plane-wave PAW DFT in our DFT code. rev-vdW-DF2 made the structures and vibrations, from starts that learned potentials proposed, and r²SCAN+rVV10, optB88-vdW and RPBE are single points on those structures. optB88-vdW is close kin to rev-vdW-DF2, so their agreement shows little, and RPBE has no dispersion, so it binds large fragments too weakly. A star marks what is adsorbed. Each fragment is alone in its cell on a clean face, where a film that grows is crowded and rough. Energies are electronic, with no zero-point energy unless they say so. The slab is Mo30Si24, with its lowest 21 atoms held, in a cell of 1.01 nm² by 22.5 Å, with a dipole correction. Its k-mesh is 2×2 shifted for structures and 3×3 for energies, which are extrapolated from a Gaussian smearing of 0.2 eV. Each energy had a search for lower electronic states. rev-vdW-DF2's also tested for a magnet, and the other methods have spin only where it found one. Wavenumbers are with the slab held still, so by the reduced mass the stretch of a bond to one of its atoms is too low, by up to about half where that atom is much the lighter. Reactants and products are each at their lowest found, and apart, from runs that aren't among those timed here. Free molecules and solids were relaxed in rev-vdW-DF2 too, in cells and meshes of their own, and each method has one cutoff for them and the slab. Atoms count as bonded within 1.22 times the sum of their covalent radii plus 0.1 Å, and hollows of different stacking aren't told apart.", "search": "The learned potential PET-MAD began 18 scans and 40 guesses with the bonds half made, and refined the lowest, which it also tried at 24 other places. Another learned potential climbed from 32 copies of the lowest tops. A second search began from a low pose of MoOBr4* that DFT had relaxed, and DFT also tried pulling that apart. DFT tried 3 of the lowest paths, and a lower one may exist. Moves between sites and conformers are taken to be faster than the step. One calculator jumped between all these structures, which is the likely cause of any warning on its trajectory's energy.", "known_errors": ["Against 15 barriers of small molecules on Ru, Rh, Ir and NiAl, derived from measurements (three are those of functionals that match molecular beams, one of them RPBE), the mean absolute error was 0.41 eV (46% of the mean size) in rev-vdW-DF2, 0.50 (55%) in r²SCAN+rVV10, 0.35 (39%) in optB88-vdW and 0.16 (18%) in RPBE. On average rev-vdW-DF2 put the 7 from the gas 0.56 eV (77%) too low, the 5 splittings on the surface 0.29 eV (31%) too low and the 3 recombinations 0.28 eV (22%) too high. In rev-vdW-DF2, 29 differences between them of over 0.2 eV (0.87 on average) were 58% off, and 86% had the right sign. So rev-vdW-DF2 missed our pass mark (0.2 eV and 25%, with differences under 50% off and 85% right in sign). RPBE met it. Trends between faces are barely tested. No measured case had a halogen, a precursor or a large ligand, or was on Mo or a silicide.", "In all 26 whole reactions that were checked against tabulated enthalpies (of metal halides, carbonyls and RuO₄), all four methods put the way from the gaseous precursor to the film too far uphill, by a mean 1.6 to 1.9 eV a molecule (47% to 57% of the mean size). Their spread doesn't show this error, and how it's shared among the steps is unknown.", "A random 162 steps were searched again on PET-MAD alone, about three times as hard and from another seed. In rev-vdW-DF2 its top was over 0.1 eV lower (about 14% of a typical barrier) in 24, and that much higher in 11. Only 10 of the lower ones were converged saddles that lead to the products, and those were at most 0.5 eV lower.", "As a test of the program alone, VASP made r²SCAN+rVV10 single points on the same structures for 1099 steps of smaller fragments without spin. Its barriers differed from our DFT code's by a mean 0.004 eV (0.6% of their mean size), and by at most 0.03."], "outcome": "The top is a saddle that was converged on DFT's forces, with a negative curvature along its mode. DFT relaxations from its two sides gave the structures before and after it. Those could stop at 0.05 eV/Å, so either may be a shelf and no true minimum.", "top_above_the_reactants_eV": {"rev-vdW-DF2": 0.09, "r²SCAN+rVV10": 0.09, "optB88-vdW": 0.08, "RPBE": 0.06, "range": "0.03 eV, of values near zero (0.01 eV without RPBE)"}, "top_above_the_free_molecule_eV": {"rev-vdW-DF2": -3.77, "r²SCAN+rVV10": -4.13, "optB88-vdW": -3.68, "RPBE": -1.77, "range": "2.36 eV, 71% of their mean size (0.45 eV without RPBE)", "signs": "agree"}, "reaction_energy_eV": {"rev-vdW-DF2": -1.24, "r²SCAN+rVV10": -1.28, "optB88-vdW": -1.25, "RPBE": -1.22, "range": "0.06 eV, 5% of their mean size (0.04 eV without RPBE)", "signs": "agree"}, "rates": {"about": "By transition-state theory, at kT/h over the highest in free energy of the top and the two sides, with no tunnelling, diffusion or count of equivalent paths. Where two fragments meet, a constant is per site, and is to be multiplied by both coverages. The adsorbate's atoms vibrate harmonically on a rigid slab, with imaginary modes and those under 50 cm⁻¹ raised to that, which understates the entropy of what is loosely bound.", "°C": [200, 300, 400], "forward": {"rev-vdW-DF2_zero_point_change_to_the_top_eV": -0.01, "rev-vdW-DF2_prefactor_over_the_top_at_300_°C_per_s": "4.6e+12", "log10_rate_constant_per_s": {"rev-vdW-DF2": [11.8, 12.0, 12.1], "r²SCAN+rVV10": [11.8, 12.0, 12.1], "optB88-vdW": [12.0, 12.1, 12.2], "RPBE": [12.1, 12.2, 12.3], "range": [0.3, 0.2, 0.2], "range_without_RPBE": [0.2, 0.1, 0.1]}}, "backward": {"rev-vdW-DF2_zero_point_change_to_the_top_eV": -0.01, "rev-vdW-DF2_prefactor_over_the_top_at_300_°C_per_s": "4.0e+12", "log10_rate_constant_per_s": {"rev-vdW-DF2": [-1.4, 1.0, 2.8], "r²SCAN+rVV10": [-1.8, 0.7, 2.5], "optB88-vdW": [-1.4, 1.1, 2.8], "RPBE": [-0.9, 1.5, 3.1], "range": [0.9, 0.8, 0.6], "range_without_RPBE": [0.4, 0.4, 0.3]}}, "from_the_gas": {"about": "Of an ideal gas that is trapped at every collision, and then either leaves or takes this step, on 15 sites a nm².", "collisions_per_site_and_s_at_10_Pa": [3900.0, 3500.0, 3300.0], "log10_chance_per_collision": {"rev-vdW-DF2": [0.0, 0.0, 0.0], "r²SCAN+rVV10": [0.0, 0.0, 0.0], "optB88-vdW": [0.0, 0.0, 0.0], "RPBE": [0.0, 0.0, 0.0], "range": [0.0, 0.0, 0.0], "range_without_RPBE": [0.0, 0.0, 0.0]}}}, "in_rev-vdW-DF2": {"apart": {"MoOBr4*": "Mo to 3 Mo and 3 Si; Br to 1 Si; Br to 2 Mo (×2); O to 1 Si", "MoOBr3*": "Mo to 3 Mo and 3 Si; Br to 2 Mo (×2); O to 1 Si", "Br*": "Br to 2 Mo"}, "along_the_path": {"before": {"eV_against_the_top_on_the_structures_mesh": -0.08, "parting_Mo1–Br3_Å": 2.75, "bonded": "Mo to 3 Mo and 3 Si; Br to 1 Si; Br to 2 Mo (×2); O to 1 Si"}, "top": {"eV_against_the_top_on_the_structures_mesh": 0.0, "parting_Mo1–Br3_Å": 3.16, "bonded": "Mo to 3 Mo and 3 Si; Br to 1 Si; Br to 2 Mo (×2); O to 1 Si"}, "after": {"eV_against_the_top_on_the_structures_mesh": -0.63, "parting_Mo1–Br3_Å": 4.36, "bonded": "Mo to 3 Mo and 3 Si; Br to 1 Si; Br to 2 Mo (×2); O to 1 Si"}}, "at_the_top": {"bonds_to_the_slab_Å": {"Mo1–Si(s)": [2.55, 2.55, 2.68], "Mo1–Mo(s)": [3.06, 3.27, 3.35], "Br3–Si(s)": [2.41], "Br4–Mo(s)": [2.6, 2.68], "Br5–Mo(s)": [2.6, 2.66], "O6–Si(s)": [1.65]}, "own_bonds_Å": {"Mo1–Br2": 2.54, "Mo1–Br3": 3.16, "Mo1–Br4": 2.7, "Mo1–Br5": 2.81, "Mo1–O6": 2.04}, "bader_charge_e": -1.97, "bader_charges_e": {"Mo1": 1.04, "Br2": -0.44, "Br3": -0.47, "Br4": -0.41, "Br5": -0.37, "O6": -1.32}, "work_function_eV": {"clean": 4.92, "with_it": 5.61}, "d_band_centre_of_the_bonded_atoms_when_clean_eV": -0.34, "largest_move_of_a_slab_atom_Å": 0.21, "wavenumbers_cm-1": "61i 45 53 59 82 87 102 117 124 134 154 159 173 180 233 246 421 675", "structure_Å": "Mo1 0.00 0.00 1.10; Br2 0.34 0.51 3.57; Br3 -0.30 -2.87 2.38; Br4 2.65 -0.44 1.35; Br5 -0.81 2.68 1.30; O6 -1.96 -0.17 1.65; Mo(s) -0.76 -0.59 -2.03; Si(s) 0.91 1.16 -0.97; Mo(s) -1.81 1.91 -0.97; Mo(s) 1.80 -1.49 -0.87; Si(s) -2.42 -0.63 0.13; Si(s) -0.59 -2.26 0.07; Mo(s) 3.64 0.50 -0.95; Mo(s) 0.05 3.85 -0.92"}}, "notes": ["No barrier was sought between the gas and its adsorbed state."], "run_times": ["a search for a fragment's poses with the learned potential PET-MAD (60 atoms): 820 s on 16 vCPUs (Intel Xeon).", "a search for a step's saddles with the learned potential PET-MAD, 2 runs (60 atoms): 552 to 620 s each on 16 vCPUs (AMD EPYC).", "rev-vdW-DF2 search for a saddle and its ends in our DFT code, with the learned potential PET-MAD choosing the steps, 4 runs (60 atoms): 352 to 1,352 s each on 16 vCPUs (AMD EPYC, Intel Xeon).", "rev-vdW-DF2 relaxation of a slab in our DFT code (54 atoms): 20 s on 16 vCPUs (AMD EPYC).", "rev-vdW-DF2 single point on a slab in our DFT code, with a search for lower electronic states, 3 runs (54 to 60 atoms): 14 to 432 s each on 16 vCPUs (AMD EPYC, Intel Xeon).", "r²SCAN+rVV10 single point on a slab in our DFT code, with a search for lower electronic states, 2 runs (54 to 60 atoms): 101 to 105 s each on 16 vCPUs (Intel Xeon).", "optB88-vdW single point on a slab in our DFT code, with a search for lower electronic states, 2 runs (54 to 60 atoms): 19 to 55 s each on 16 vCPUs (AMD EPYC, Intel Xeon).", "RPBE single point on a slab in our DFT code, with a search for lower electronic states, 2 runs (54 to 60 atoms): 16 to 60 s each on 16 vCPUs (AMD EPYC, Intel Xeon).", "searches for saddles and their ends with a learned potential, and not DFT (60 atoms): 21 s on one shared H100.", "rev-vdW-DF2 force constants of an adsorbate by finite differences in our DFT code (60 atoms): 839 s on 16 vCPUs (Intel Xeon)."]}